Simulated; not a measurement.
{"property": "binding of a point defect to a dislocation", "host": "Si", "host_structure": "diamond-cubic", "dislocation": "perfect 60° dislocation", "burgers_vector": "1/2⟨110⟩, 3.85 Å long", "line": "⟨110⟩", "glide_plane": "{111}", "form": "glide set, with a 5/7 ring and its core atoms paired along the line (rings as seen along the line)", "defect": "Ti in place of Si", "series": ["Substitutes for Si, and its vacancy, at the perfect 60° dislocation (glide set) in Si, by defect", "Ti in place of Si at the dislocations of Si, by dislocation", "Substitutional Ti at the perfect 60° dislocation (glide set) in diamond-cubic elements, by host"], "definition": "The defect's energy in the perfect crystal less that at its best place found at the core, each over the same cell without it, so that a positive value means attraction. The defect is defined by the atoms added and removed, and may take any shape. The main value has the Fermi level at the middle of each method's own gap, and on each side the charge that HSE06 makes stable there, among those found. The cores' own bands keep their filling.", "cell": "A periodic cell of 576 atoms, 15.4 Å long along the line, has two straight dislocations of opposite sign. Each lies 18 Å from the nearest other, and the cell was strained to cancel its mean stress, except along the line. They were begun undissociated, and the cell is too small for widely split partials. One dislocation takes the defect.", "method": "Plane-wave PAW DFT in our DFT code, at 0 K, with no vibrations or spin–orbit coupling. Every run has a cutoff of 330 eV (the middle of its fade, and below the program's default for many elements) and Gaussian smearing of 0.01 eV. r²SCAN relaxed the structures, at its own lattice. The values in HSE06 and a dielectric-dependent r²SCAN hybrid (8.5% exact exchange, which is 1/ε∞ in r²SCAN) are single points on those. Each supercell's energy follows our DFT code's search for lower electronic states, magnetic ones included. The reference is a perfect supercell of 576 atoms with the same length along the line. Forces are under 0.02 eV/Å, at the k-point (¼, ¼, ¼). Charged cells have Kumagai and Oba's correction, with r²SCAN's static permittivity (a mean of 11.7), and the two cells are aligned by the potential at the atoms farthest from the cores. A charge counts only where our own test finds its carriers bound to the defect, and not spread through the cell or along a core. A carrier that only a hybrid's own relaxation would trap is missed.", "search": "At the core the learned potential PET-MAD made 79 relaxations, from unlike sites and from random leaps. At each charge of the main search another learned potential relaxed 59 starts. DFT relaxed 15 structures: the lowest of those and some sites picked for their strain or bonding, and at other charges its own lowest and some with a bond opened. The perfect crystal was searched likewise, with 11 in DFT.", "known_errors": "This kind of calculation missed its small check against measurements. In Si, r²SCAN binds neutral O 44% and neutral B 90% more strongly than measured, and neutral Au 53% more weakly, though measurements average over sites. A weaker check of sites, mostly against images of nitride alloys, passed with 9 of 10: in eight cases in GaN, AlN and diamond (four from one experiment) r²SCAN puts the solute on the observed side of the core, as its size alone would, and in GaN it picks the dislocation that gathers more Al, but not the one that gathers more Mg. Binding energies in other hosts, and the charge levels, are unchecked. In 15 repeats, a cell with 1.8 times the atoms changed r²SCAN's binding by 0.025 eV (3%) on average, and by up to 0.08 eV (20%) for a charged dopant in GaAs. In 5, a longer line changed it by 0.016 eV (1%) on average. In 29 random cases, two searches from different seeds, one twice as wide and neither with exchanges of atoms, gave main values within 0.05 eV in 25. For a vacancy and an interstitial in SiC they differed by 0.6 and 0.7 eV (19 and 66%). In 6 cases the energy at some charge differed by over 0.1 eV, so the other charges and the levels are less sure. On 67 bindings in 14 semiconductors, r²SCAN in VASP differed by 0.024 eV (2%) on average, and at most by 0.18 eV (43%), for Cu in InP. That leaves out five in which VASP ended in another spin state, and those in which it gave no value. In 58 tests of r²SCAN, PBEsol and RPBE on small cells, these settings gave forces within 0.5% of those at 600 eV with the default cores.", "doubts": ["Some of these results are doubtful; see the notes after them."], "charge": {"at_the_core": 0, "in_the_perfect_crystal": 0}, "binding_energy_eV": {"r²SCAN": 1.53, "HSE06": 1.51, "dielectric-dependent r²SCAN hybrid": 1.5}, "agreement": "All find attraction. They span 0.03 eV, or 2% of their mean size.", "by_charge": {"+2": {"r²SCAN at the core": "7 Si at 2.43–2.77 Å, 0.0 μB, but not stable while the clean core is neutral, so the core itself may hold these carriers", "r²SCAN in the perfect crystal": "9 Si at 2.50–3.06 Å, 0.0 μB, and metastable, as freeing carriers to a band gains 0.60 eV"}, "+1": {"r²SCAN at the core": "9 Si at 2.43–2.99 Å, 1.0 μB, but not stable while the clean core is neutral, so the core itself may hold these carriers", "r²SCAN in the perfect crystal": "9 Si at 2.50–2.96 Å, 1.0 μB, and metastable, as freeing carriers to a band gains 0.52 eV"}, "0": {"r²SCAN at the core": "7 Si at 2.46–2.72 Å, 0.0 μB", "r²SCAN in the perfect crystal": "4 Si at 2.50 Å, 0.0 μB", "binding_eV": {"r²SCAN": 1.53, "HSE06": 1.51}}, "−1": {"r²SCAN at the core": "not calculated", "r²SCAN in the perfect crystal": "4 Si at 2.49 Å, 1.0 μB"}, "−2": {"r²SCAN at the core": "leaves electrons in a band", "r²SCAN in the perfect crystal": "leaves electrons in a band"}}, "charge_levels": {"about": "Transitions between the charges that count, in eV above the perfect crystal's valence edge, so with no shallow, hydrogen-like ones. HSE06 has only the charges that r²SCAN makes stable in or near its gap, at the core or in the crystal. The core's are given only within the window in which the clean core stays neutral, as judged by the clean array's bands and by opening a bond to trap two carriers.", "r²SCAN": {"crystal's_gap": 0.77, "in_the_perfect_crystal": "none found", "window": [0.21, 0.34], "at_the_core": "none found", "binding_eV_with_the_Fermi_level_at_the_window's_ends": [1.53, 1.53]}, "HSE06": {"crystal's_gap": 1.15, "in_the_perfect_crystal": {"0/−1": 0.96}, "window": [0.23, 0.73], "at_the_core": "none found", "binding_eV_with_the_Fermi_level_at_the_window's_ends": [1.51, 1.51]}}, "by_place": {"about": "r²SCAN's binding at each unlike place that it relaxed, with the charge 0 there and in the perfect crystal.", "columns": ["x from the core's middle (Å)", "y", "the clean site's volume (% over the crystal's)", "nearest atoms", "binding (eV)"], "rows": [[-1.2, 1.0, 2.6, "7 Si at 2.46–2.72 Å", 1.53], [-0.8, -1.1, 2.6, "7 Si at 2.49–2.93 Å", 1.38], [-0.2, -0.4, 1.1, "6 Si at 2.47–2.96 Å", 1.19], [-1.7, 2.0, -0.3, "7 Si at 2.44–2.83 Å", 1.18], [-2.6, 1.8, -0.3, "9 Si at 2.43–2.93 Å", 0.95], [-0.5, -3.7, 15.1, "4 Si at 2.53–2.63 Å", 0.88], [-1.2, 3.2, -9.1, "6 Si at 2.39–2.79 Å", 0.56], [-9.8, 8.7, 0.2, "4 Si at 2.50–2.51 Å", 0.05, "between the dislocations"]]}, "structures_in_r²SCAN": {"about": "Of the main states. Atoms are given in Å from the guest, with z along the line, and at the core y normal to {111}. The crystal's nearest neighbours are 2.36 Å apart. A Löwdin charge depends on its basis, and suits only a comparison of the two places.", "clean_core": {"period_ang": 7.7, "in_7.70_ang_of_line": {"rings_of_3_4_5_or_7_atoms": {"5": 5, "7": 6}, "atoms_without_their_four_usual_neighbours": {}}, "shortest_and_longest_bonds_ang": {"Si–Si": [2.28, 2.54]}, "least_and_greatest_bond_angle_deg": [91, 138]}, "at_the_core": {"ang_from_the_core's_middle": 1.6, "side": "the extra half-plane's (compressed)", "clean_site's_Voronoi_volume_percent_over_the_crystal's": 2.6, "clean_site's_neighbours": {"Si": 4}, "electron's_potential_energy_at_the_clean_site_over_the_far_atoms'_eV": 0.08, "nearest_atoms": "7 Si at 2.46–2.72 Å", "ang_off_its_site": 1.01, "host_atoms_that_moved_over_0.3_bonds": 0, "Lowdin_charge_e": 0.65, "moment_added_to_the_cell_muB": 0.0, "atoms": ["Ti 0.00 0.00 0.00", "Si 0.85 -0.55 2.24", "Si -1.10 -1.61 -1.49", "Si 0.34 1.49 -1.94", "Si -0.73 2.48 0.06", "Si -2.40 -0.93 0.46", "Si 2.50 -0.63 -0.54", "Si 0.30 1.76 2.06", "Si -2.80 1.44 0.22", "Si -1.15 -1.64 2.48", "Si 3.34 1.57 -0.33", "Si 2.42 2.52 1.62", "Si 2.41 2.44 -2.24", "Si -0.61 -3.93 -1.14", "Si -2.36 -0.85 -3.37"]}, "in_the_perfect_crystal": {"nearest_atoms": "4 Si at 2.50 Å", "ang_off_its_site": 0.01, "host_atoms_that_moved_over_0.3_bonds": 0, "Lowdin_charge_e": 0.92, "moment_added_to_the_cell_muB": 0.0, "relaxation_volume_from_the_cell's_pressure_ang3": 9.2, "atoms": ["Ti 0.00 0.00 0.00", "Si 1.19 -0.84 -2.03", "Si 1.19 -0.84 2.04", "Si -2.36 -0.84 0.00", "Si 0.01 2.50 0.00", "Si 0.00 0.00 -3.87", "Si 0.00 0.00 3.88", "Si -3.36 0.00 -1.94", "Si -1.12 3.17 -1.94", "Si -3.36 0.00 1.95", "Si -1.12 3.17 1.95", "Si 2.25 3.17 0.00", "Si -2.24 -3.18 0.00", "Si 3.37 0.00 -1.94", "Si 1.13 -3.18 -1.94", "Si 3.37 0.00 1.94", "Si 1.13 -3.18 1.94"]}}, "notes_on_the_results": {"doubts": ["In r²SCAN the clean cell would itself take up charge at that Fermi level, so the neutral line isn't the true reference there."]}, "run_times": ["r²SCAN relaxation of the host alone in the dipole's cell, with a search for lower electronic states, in our DFT code (576 atoms): 521 s on 32 vCPUs (Intel Xeon).", "a search of a defect's sites and shapes, with the learned potential PET-MAD, 2 runs (576 atoms): 289 to 397 s each on 16 vCPUs (AMD EPYC).", "r²SCAN relaxation of the defect in the dipole's cell, with a search for lower electronic states, in our DFT code, 15 runs (576 atoms): 47 to 87 s each on one H100.", "relaxations with a learned potential, and not DFT, 9 runs (576 atoms): 5 to 20 s each on one shared H100.", "HSE06 single point of the defect in the dipole's cell, with a search for lower electronic states, in our DFT code, 2 runs (576 atoms): 62 to 95 s each on one H100.", "HSE06 single point of the host alone in the dipole's cell, with a search for lower electronic states, in our DFT code (576 atoms): 46 s on one H200.", "r²SCAN relaxation of carriers that the clean core traps, in the dipole's cell, with a search for lower electronic states, in our DFT code, 2 runs (576 atoms): 480 to 506 s each on 32 vCPUs (AMD EPYC).", "dielectric-dependent r²SCAN hybrid single point of the defect in the dipole's cell, with a search for lower electronic states, in our DFT code (576 atoms): 80 s on one H100.", "dielectric-dependent r²SCAN hybrid single point of the host alone in the dipole's cell, with a search for lower electronic states, in our DFT code (576 atoms): 60 s on one H200.", "r²SCAN relaxation of the host alone in the perfect supercell, with a search for lower electronic states, in our DFT code (576 atoms): 321 s on 32 vCPUs (AMD EPYC).", "r²SCAN relaxation of the defect in the perfect supercell, with a search for lower electronic states, in our DFT code, 11 runs (576 atoms): 46 to 107 s each on one H100.", "HSE06 single point of the defect in the perfect supercell, with a search for lower electronic states, in our DFT code, 3 runs (576 atoms): 70 to 234 s each on one H100.", "HSE06 single point of the host alone in the perfect supercell, with a search for lower electronic states, in our DFT code (576 atoms): 47 s on one H100.", "dielectric-dependent r²SCAN hybrid single point of the defect in the perfect supercell, with a search for lower electronic states, in our DFT code (576 atoms): 84 s on one H100.", "dielectric-dependent r²SCAN hybrid single point of the host alone in the perfect supercell, with a search for lower electronic states, in our DFT code (576 atoms): 56 s on one H200."]}